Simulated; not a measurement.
{"formula": "AgPdCrO4", "space_group": "Imma", "property": "Bader charges", "method": {"name": "r²SCAN+U (U = 1 eV on Cr), with Bader's analysis of the density", "program": "our DFT code", "known_error": "In our tests on over 100 crystals, our DFT code's and VASP's mean charges of an element differed by 0.01 e in the median, and by about 0.3 e at most, in perchlorates, where our DFT code's match a calculation with all the electrons."}, "notes": ["Sites are numbered by element in the order of the structure's list, and are given only where an element's atoms differ by 0.05 e or more.", "A Bader charge is not an oxidation state: in a salt it's usually smaller, and in an alloy it also counts how the atoms share the space.", "Our own script averages the atoms' charges, and gives any maximum of the density on a bond between two like atoms of a non-metal or metalloid to those atoms.", "The remaining notes are on the crystal's structure and ground state.", "In our tests on oxides, the gap in r²SCAN with a U missed measured ones by 0.5 eV on average, and was about as often too wide as too narrow.", "r²SCAN+U can choose the wrong magnetic order, or give one to a crystal that really has none."], "values": {"mean_charges_e": {"Ag": 0.76, "Pd": 1.39, "Cr": 1.87, "O": -1.01}, "charges_of_unlike_sites_e": {"O1": -1.07, "O2": -0.94}, "mean_basin_volumes_Å3": {"Ag": 18.6, "Pd": 11.9, "Cr": 8.0, "O": 11.2}}, "structure": {"cell": {"a": 6.046, "b": 6.339, "c": 8.677}, "sites": [["Ag", "4e", 0, 0.25, 0.6401], ["Pd", "4a", 0, 0, 0], ["Cr", "4c", 0.25, 0.25, 0.25], ["O", "8h", 0, 0.0469, 0.2324], ["O", "8i", 0.2133, 0.25, 0.0203]], "relaxed_in": "r²SCAN+U (U = 1 eV on Cr)", "starting_structure": "a calculated one from the Alexandria database"}, "ground_state": {"method": "r²SCAN+U", "program": "our DFT code", "energy_above_hull_meV_per_atom": 46, "magnetic_order": "antiferromagnetic"}, "run_times": {"this_property": ["Our DFT code, r²SCAN+U single point with Bader charges (28 atoms, 108 k-points, spin-polarised): 45 s on 16 vCPUs (AMD EPYC)."]}}